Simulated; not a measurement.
{"formula": "Ba4PdTaO8", "space_group": "Cmmm", "property": "altermagnetism and spin splitting", "method": {"name": "r²SCAN", "program": "dft", "known_error": "Its classing of a given order agreed with a second analysis for all 137 antiferromagnets in our tests, so it is as sure as the calculated order and structure."}, "notes": ["In the calculated order, spins are opposed in half of the Pd–Pd pairs at 5.85 Å and in half at 7.21 Å. The real crystal's pattern can be another.", "The values leave out spin–orbit coupling.", "The remaining notes are on the crystal's structure and ground state.", "r²SCAN can choose the wrong magnetic order, or give one to a crystal that really has none."], "caution": "The crystal's structure or ground state is in some doubt; see the notes after the results.", "structure": {"cell": {"a": 5.856, "b": 13.178, "c": 5.847}, "sites": [["Ba", "4i", 0, 0.3546, 0], ["Ba", "4j", 0, 0.1434, 0.5], ["Pd", "2a", 0, 0, 0], ["Ta", "2c", 0.5, 0, 0.5], ["O", "4i", 0, 0.1561, 0], ["O", "4j", 0, 0.3468, 0.5], ["O", "8o", 0.2615, 0, 0.2614]], "relaxed_in": "r²SCAN", "starting_structure": "a calculated one, made by putting other elements into a structure from the Materials Project or the Crystallography Open Database and relaxing it with the learned potential PET-OMat"}, "values": {"is_altermagnet": false, "largest_spin_moment_within_a_sphere_μB": 0.58}, "ground_state": {"method": "r²SCAN", "program": "dft", "energy_above_hull_meV_per_atom": 11, "magnetic_order": "antiferromagnetic"}, "notes_on_the_results": {"notes": ["It isn't an altermagnet, since a translation takes one spin's atoms to the other's, which makes the two spins' bands the same at every k-point. None of the orders that were searched is one.", "The remaining notes are on the crystal's structure and ground state.", "Without a U, the gap in r²SCAN of a compound with moments on an open d shell can be several times too narrow."]}}